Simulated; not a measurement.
{"formula": "NiSn(PO4)2", "space_group": "P2_1/m", "property": "dielectric response", "method": {"name": "r²SCAN+U (U = 2.4 eV on Ni) finite displacements for the vibrations and the Born charges, by forces and Berry phases, and HSE06 perturbation theory for the electronic permittivity, at 0 K, in its magnetic order and averaged over that order's domains", "program": "dft", "known_error": "In our tests of this method on magnetic insulators in which HSE06 gave a value, most of them with a U, the electronic permittivity was typically 5% from the measured one (12 crystals, whose mean errors reached 10%), and the static one typically 7% (15, many measured at room temperature, whose mean errors reached 21%)."}, "notes": ["Perturbation theory here doesn't take r²SCAN with spin, so the electronic permittivity is HSE06's, on the same structure.", "The indices and the reflectance, at normal incidence, hold well below the gap and above the vibrations, and the polarisability is by Clausius and Mossotti's relation. A single permittivity is a mean over directions, and the single index and the reflectance follow from the mean electronic permittivity. The principal indices are listed lowest first, and the birefringence is their spread.", "Tensors have x along a and y in the plane of a and b, and a Born tensor is that of the atom at its site's listed position, with a row for each direction of the field. An element's sites are numbered in the structure's order.", "The listed frequencies are harmonic, at Γ and transverse, with each degenerate set given once. Stability away from Γ wasn't calculated.", "The values leave out spin–orbit coupling.", "The remaining notes are on the crystal's structure and ground state.", "In our tests on oxides of divalent Mn or Ni, the gap in r²SCAN with a U was mostly too narrow, by up to 1.8 eV.", "r²SCAN+U can choose the wrong magnetic order, or give one to a crystal that really has none."], "values": {"static_permittivity": 6.8, "electronic_permittivity": 2.99, "ionic_permittivity": 3.81, "refractive_index": 1.73, "principal_refractive_indices": [1.714, 1.725, 1.746], "birefringence": 0.033, "reflectance_below_the_gap": 0.071, "electronic_polarisability_Å3_per_formula_unit": 13.2, "static_permittivity_tensor": [[6.13, 0, -0.16], [0, 8.24, 0], [-0.16, 0, 6.03]], "electronic_permittivity_tensor": [[2.94, 0, -0.01], [0, 2.98, 0], [-0.01, 0, 3.05]], "born_charges_e": [{"site": "Ni", "mean": 2.29, "tensor": [[2.28, 0, -0.04], [0, 2.32, 0], [0.16, 0, 2.28]]}, {"site": "Sn", "mean": 4.19, "tensor": [[4.09, 0, 0.05], [0, 4.32, 0], [-0.11, 0, 4.16]]}, {"site": "P1", "mean": 3.63, "tensor": [[3.12, 0, -0.39], [0, 3.68, 0], [0.11, 0, 4.09]]}, {"site": "P2", "mean": 3.58, "tensor": [[3.76, 0, 0.58], [0, 3.02, 0], [-0.13, 0, 3.95]]}, {"site": "O1", "mean": -1.73, "tensor": [[-2.71, 0, 0.67], [0, -1.07, 0], [0.76, 0, -1.42]]}, {"site": "O2", "mean": -1.52, "tensor": [[-2.04, 0, -0.44], [0, -1.11, 0], [-0.54, 0, -1.4]]}, {"site": "O3", "mean": -1.76, "tensor": [[-1.1, 0, 0.1], [0, -1.12, 0], [0.03, 0, -3.07]]}, {"site": "O4", "mean": -1.6, "tensor": [[-1.13, 0, -0.17], [0, -1.03, 0], [-0.11, 0, -2.63]]}, {"site": "O5", "mean": -1.83, "tensor": [[-1.48, 0.03, 0.39], [-0.05, -2.51, 0.63], [0.39, 0.48, -1.48]]}, {"site": "O6", "mean": -1.72, "tensor": [[-1.65, 0.08, -0.58], [-0.05, -2.0, 0.42], [-0.48, 0.31, -1.5]]}], "infrared_active_frequencies_cm-1": [131, 154, 176, 185, 188, 208, 224, 237, 255, 296, 320, 325, 331, 341, 368, 383, 465, 506, 528, 531, 542, 571, 586, 650, 676, 871, 919, 921, 945, 1063, 1084, 1172, 1256], "permittivity_that_each_adds": [0.05, 0.12, 0.01, 1.11, 0.06, 0.11, 0.01, 0.42, 0.0, 0.08, 0.0, 0.02, 0.06, 0.43, 0.17, 0.01, 0.04, 0.04, 0.04, 0.05, 0.1, 0.01, 0.0, 0.11, 0.07, 0.23, 0.04, 0.05, 0.02, 0.14, 0.12, 0.06, 0.02], "other_optical_frequencies_cm-1": [72, 93, 136, 149, 155, 161, 170, 182, 211, 217, 229, 238, 297, 309, 321, 321, 345, 368, 371, 463, 501, 526, 550, 570, 572, 587, 656, 688, 880, 929, 929, 954, 1016, 1067, 1164, 1181], "highest_polar_longitudinal_frequency_cm-1": 1285}, "structure": {"cell": {"a": 4.856, "b": 5.828, "c": 9.839, "beta": 90.27}, "sites": [["Ni", "2e", 0.0725, 0.25, 0.2253], ["Sn", "2e", 0.4385, 0.25, 0.7258], ["P", "2e", 0.6142, 0.25, 0.4097], ["P", "2e", 0.8739, 0.25, 0.9144], ["O", "2e", 0.1822, 0.25, 0.8834], ["O", "2e", 0.309, 0.25, 0.3888], ["O", "2e", 0.6865, 0.25, 0.5618], ["O", "2e", 0.8291, 0.25, 0.0643], ["O", "4f", 0.2372, 0.5424, 0.6607], ["O", "4f", 0.2764, 0.5466, 0.1621]], "relaxed_in": "r²SCAN+U (U = 2.4 eV on Ni)", "starting_structure": "a calculated one from the Materials Project"}, "ground_state": {"method": "r²SCAN+U", "program": "dft", "energy_above_hull_meV_per_atom": 33, "magnetic_order": "antiferromagnetic"}, "notes_on_the_results": {"notes": ["Of the 3.81 that the ions add to the mean permittivity, 1.11 comes from the vibration at 185 cm⁻¹ (kinetic energy 43% Ni and 43% O), 0.43 from that at 341 cm⁻¹ (64% O and 27% Sn) and 0.42 from that at 237 cm⁻¹ (45% O, 39% Sn and 11% P). The lowest vibration that adds 0.1 or more is at 154 cm⁻¹ (47% Ni, 27% O and 24% Sn), and adds 0.12. The polar vibrations' mean frequency, weighted by what each adds and taken over inverse squares, is 254 cm⁻¹.", "The lowest optical vibration's kinetic energy is 34% Sn, 34% O, 18% Ni and 14% P, and the highest one's 59% O and 41% P.", "The structure's symmetry forbids piezoelectricity.", "For comparison, the crystal was relaxed again and calculated wholly in PBEsol, with a U of 6.2 eV on Ni. Its volume there is 0.9% larger. Its gap on the k-mesh is then 2.95 eV. That gives a mean electronic permittivity of 3.31 and a static one of 7.38, with the lowest vibration at 69 cm⁻¹. That relaxation, and any run in PBEsol with phonons or Berry phases, count in this record's times, but not in its values."]}, "run_times": {"this_property": ["r²SCAN+U finite-difference Γ-point phonons with their ground state (48 atoms, 16 k-points, spin-polarised): 23 min on 16 vCPUs (AMD EPYC).", "r²SCAN+U single point with Berry-phase polarisation, 73 runs (48 atoms, 30 k-points, spin-polarised): 33 s to 1.9 min each on 16 vCPUs (AMD EPYC), summing to 66 min.", "HSE06 single point (48 atoms, 6 k-points, spin-polarised): 38 s on 16 vCPUs (AMD EPYC).", "HSE06 DFPT permittivity and Born charges with their ground state (48 atoms, 6 k-points, further k-points of its own for the field's response, spin-polarised): 8.8 min on 32 vCPUs (AMD EPYC).", "PBEsol+U single point, 2 runs (48 atoms, spin-polarised): 11 s (16 k-points) and 29 s (64 k-points) on 16 vCPUs (AMD EPYC).", "PBEsol+U relaxation (48 atoms, 16 k-points, spin-polarised, 7 steps): 26 s on 16 vCPUs (AMD EPYC).", "PBEsol+U single point with band energies, 2 runs (48 atoms, 64 k-points, spin-polarised): 42 s (bands at 22 k-points) and 82 s (bands at 103 k-points) on 16 vCPUs (AMD EPYC).", "PBEsol+U DFPT Γ-point phonons, permittivity and Born charges with their ground state (48 atoms, 36 k-points, further k-points of its own for the field's response, spin-polarised): 8.9 min on 16 vCPUs (AMD EPYC).", "Together these used 32 vCPU-hours."]}}